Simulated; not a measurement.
{"formula": "C6H7ClCoN2O3", "space_group": "P2_1/c", "property": "relaxed structure and formation energy", "method": {"name": "r²SCAN+rVV10", "program": "dft", "known_error": "On molecular and organic crystals with hydrogen in our tests, none with a Hubbard U, it put 14 formation energies 0.1 eV per atom below their measured enthalpies, and made volumes 5% too small, on average. Its competing phases and elements may have used any of our builds. Put on one zero, their energies agreed within 0.13 meV per atom in nine of ten, but about one magnetic run in fifty ended in another state."}, "notes": ["The hull is built from a list of measured and predicted phases of these elements, in the same method. Most of those were relaxed by a learned potential and then loosely by DFT, which in a few left the potential's cell as it was.", "In our tests the cohesive energies of 22 transition metals missed by 0.4 eV per atom on average, and a compound carries its elements' errors in proportion.", "The formation energy leaves out zero-point energy, which matters with so much hydrogen.", "An organic compound can lie far above the hull and still keep, since its bonds change only over high barriers.", "The groups are judged by their atoms' distances, and leave out bonds to metals.", "A label such as C1 counts that element's sites, in the structure's order.", "Our list of phases has no other structure of this formula, so none was compared.", "Its gap is called direct or indirect in the zone of the magnetic cell, which is twice as large as the crystal's primitive cell and folds its bands.", "Without a U, the gap in r²SCAN+rVV10 of a compound with moments on an open d shell can be several times too narrow.", "r²SCAN+rVV10 can choose the wrong magnetic order, or give one to a crystal that really has none."], "values": {"formation_energy_eV_per_atom": -0.427, "energy_above_hull_meV_per_atom": 227, "cohesive_energy_eV_per_atom": 4.78, "band_gap_eV": 1.51, "gap_is_direct": true, "least_direct_gap_eV": 1.51, "density_g_per_cm3": 2.06, "volume_Å3_per_atom": 10.08, "magnetic_order": "antiferromagnetic", "kind_of_order_is_decided_in_this_method": true, "net_moment_μB_per_formula_unit": 0.0, "covalent_groups_of_non_metals_per_formula_unit": {"C5H3N2O2": 1, "CH4O": 1}, "dimensions_of_bonding": 2, "is_polar": false, "nearest_neighbours_Å": {"O–H": 0.99, "C–H": 1.08, "C–O": 1.25, "C–N": 1.33, "H–Cl": 2.03, "Co–O": 2.04}, "neighbours": {"Co": "3 O (1 at 2.04, 1 at 2.07 and 1 at 2.17 Å), 2 N at 2.11 Å and 1 Cl at 2.35 Å [CoO₃N₂Cl octahedron, angles 79 to 105°]", "C1": "2 O at 1.25 and 1.26 Å (126° apart) and 1 C at 1.49 Å", "C2": "3 H at 1.09 Å and 1 O at 1.43 Å", "C3, C5 and C6": "1 H at 1.08 Å, 1 N at 1.33 to 1.34 Å and 1 C at 1.38 to 1.39 Å (N–C–C 121 to 122°)", "C4": "1 N at 1.34 Å and 2 C at 1.38 and 1.49 Å", "O1": "1 H at 0.99 Å, 1 C at 1.43 Å and 1 Co at 2.17 Å (C–O–Co 123°)", "O2 and O3": "1 C at 1.25 to 1.26 Å and 1 Co at 2.04 to 2.07 Å (C–O–Co 116 to 124°)", "N1 and N2": "2 C at 1.33 to 1.34 Å (117° apart) and 1 Co at 2.11 Å", "H1": "1 O at 0.99 Å, facing 1 Cl at 2.03 Å (O–H···Cl 173°)", "H2, H3, H4, H5, H6 and H7": "1 C at 1.08 to 1.09 Å", "Cl": "1 H at 2.03 Å (bonded to another atom) and 1 Co at 2.35 Å"}, "lowest_mixture_of_other_formulas": [{"formula": "NH4Cl", "space_group": "P-43m", "share_of_atoms": 0.3, "formation_energy_eV_per_atom": -0.706, "structure_is_from": "the Materials Project"}, {"formula": "NH4CH2O2N", "space_group": "Ibam", "share_of_atoms": 0.275, "formation_energy_eV_per_atom": -0.731, "structure_is_from": "the Materials Project"}, {"formula": "C", "share_of_atoms": 0.255}, {"formula": "CoCO3", "space_group": "R-3c", "share_of_atoms": 0.1, "formation_energy_eV_per_atom": -1.426, "structure_is_from": "the Materials Project"}, {"formula": "Co3O4", "space_group": "Fd-3m", "share_of_atoms": 0.07, "formation_energy_eV_per_atom": -1.409, "structure_is_from": "the Materials Project"}], "energy_above_that_mixture_meV_per_atom": 227}, "measured": ["The calculation began from the structure of COD 4341748 (Liu et al., Inorganic Chemistry, 2014, doi:10.1021/ic502177k).", "Measured: volume 10.84 Å³/atom (293 K, diffraction)."], "structure": {"cell": {"a": 7.282, "b": 9.943, "c": 12.873, "beta": 120.11}, "sites": [["Co", "4e", 0.1529, 0.2015, 0.2673], ["C", "4e", 0.1574, 0.5943, 0.7942], ["C", "4e", 0.1652, 0.6184, 0.1418], ["C", "4e", 0.2457, 0.6058, 0.4749], ["C", "4e", 0.2678, 0.6977, 0.8902], ["C", "4e", 0.4412, 0.6334, 0.5757], ["C", "4e", 0.468, 0.6747, 0.9877], ["O", "4e", 0.0529, 0.1353, 0.392], ["O", "4e", 0.0376, 0.115, 0.7775], ["O", "4e", 0.2628, 0.0055, 0.2949], ["N", "4e", 0.1567, 0.6919, 0.3827], ["N", "4e", 0.4467, 0.2434, 0.9177], ["H", "4e", 0.123, 0.1849, 0.4689], ["H", "4e", 0.1761, 0.5813, 0.0651], ["H", "4e", 0.1594, 0.5147, 0.4688], ["H", "4e", 0.2319, 0.5432, 0.2125], ["H", "4e", 0.2544, 0.7121, 0.1749], ["H", "4e", 0.4417, 0.0878, 0.5102], ["H", "4e", 0.4939, 0.0673, 0.847], ["Cl", "4e", 0.286, 0.2359, 0.1363]], "relaxed_in": "r²SCAN+rVV10", "before_relaxation": {"source": "a measured one from the Crystallography Open Database", "space_group": "P2_1/c", "cell": {"a": 7.493, "b": 10.348, "c": 12.98, "beta": 120.51}, "sites": [["Co", "4e", 0.1444, 0.1999, 0.2702], ["C", "4e", 0.1451, 0.5913, 0.7978], ["C", "4e", 0.1641, 0.6161, 0.133], ["C", "4e", 0.2633, 0.6097, 0.471], ["C", "4e", 0.2671, 0.6955, 0.8892], ["C", "4e", 0.4578, 0.6371, 0.5689], ["C", "4e", 0.4669, 0.6731, 0.9828], ["O", "4e", 0.0342, 0.1557, 0.3912], ["O", "4e", 0.0438, 0.1134, 0.7716], ["O", "4e", 0.242, 0.0089, 0.3035], ["N", "4e", 0.1664, 0.6948, 0.3815], ["N", "4e", 0.4389, 0.2451, 0.9253], ["H", "4e", 0.087, 0.195, 0.448], ["H", "4e", 0.1622, 0.6045, 0.0591], ["H", "4e", 0.1997, 0.5314, 0.4677], ["H", "4e", 0.2003, 0.536, 0.1763], ["H", "4e", 0.2643, 0.681, 0.1801], ["H", "4e", 0.4632, 0.0994, 0.5185], ["H", "4e", 0.4821, 0.0787, 0.868], ["Cl", "4e", 0.2814, 0.2265, 0.1418]]}}, "notes_on_the_results": {"notes": ["DFT reaches this structure both by itself and after a learned potential has taken the relaxation's first steps. No distortion of lower symmetry was looked for, except any that an order of spins or orbitals brings, so the crystal may be unstable against one.", "Its volume ends 7% smaller than in the measured structure from which it began. The calculation leaves out thermal and zero-point expansion.", "The strongest bonds, judged by their lengths, form layers, and the shortest contact between those is H–Cl at 2.03 Å. Between atoms other than H it is O–Cl at 3.01 Å.", "The formation energy is relative to ferromagnetic fcc Co (lower in r²SCAN+rVV10 than its usual form), graphite, O₂ molecules, N₂ molecules, H₂ molecules and Cl₂ molecules.", "The relaxed crystal is itself among the listed phases, and the Materials Project or the COD lists a sample in its space group."]}, "run_times": {"relaxation_and_ground_state": ["The learned potential PET-OMat, first guess at the structure, which DFT may not use (80 atoms): 18 s on 4 vCPUs (Intel Xeon).", "r²SCAN+rVV10 single point, 19 runs: from 10 s (80 atoms, 12 k-points, light settings) to 39 s (160 atoms, 6 k-points, spin-polarised, light settings) on 16 vCPUs (AMD EPYC), summing to 8.6 min.", "r²SCAN+rVV10 relaxation, 10 runs: from 33 s (80 atoms, 12 k-points, spin-polarised, 2 steps) to 3.0 min (80 atoms, 60 k-points, spin-polarised, 3 steps) on 16 vCPUs (AMD EPYC), summing to 14 min.", "r²SCAN+rVV10 single point with band energies, 3 runs (160 atoms, 30 k-points, spin-polarised): from 2.6 min (bands at 10 k-points) to 3.3 min (bands at 42 k-points) on 16 vCPUs (AMD EPYC), summing to 8.8 min.", "Together these used 8.4 vCPU-hours."]}}